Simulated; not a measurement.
{"formula": "Ti3CS3", "space_group": "P2_1/m", "property": "relaxed structure and formation energy", "method": {"name": "r²SCAN", "program": "dft", "known_error": "On compounds other than oxides and halides in our tests, it missed measured formation enthalpies by 0.06 eV per atom and volumes by 1.6% on average. Its competing phases and elements may have used any of our builds. Put on one zero, their energies agreed within 0.13 meV per atom in nine of ten, but about one magnetic run in fifty ended in another state."}, "notes": ["A learned potential took the relaxation's first steps, and DFT finished it. No distortion of lower symmetry was looked for, except any that an order of spins or orbitals brings, so the crystal may be unstable against one.", "The hull is built from a list of measured and predicted phases of these elements, in the same method. Most of those were relaxed by a learned potential and then loosely by DFT, which in a few left the potential's cell as it was.", "In our tests the cohesive energies of 22 transition metals missed by 0.4 eV per atom on average, and a compound carries its elements' errors in proportion.", "A label such as Ti1 counts that element's sites, in the structure's order.", "Our list of phases has no other structure of this formula, so none was compared."], "caution": "Some of these results are doubtful; see the notes after them.", "structure": {"cell": {"a": 6.842, "b": 3.29, "c": 9.484, "beta": 90.79}, "sites": [["Ti", "2e", 0.1, 0.25, 0.3895], ["Ti", "2e", 0.119, 0.25, 0.8446], ["Ti", "2e", 0.6763, 0.25, 0.3777], ["C", "2e", 0.1181, 0.25, 0.6215], ["S", "2e", 0.1318, 0.25, 0.1281], ["S", "2e", 0.6225, 0.25, 0.6259], ["S", "2e", 0.6308, 0.25, 0.1306]], "relaxed_in": "r²SCAN", "before_relaxation": {"source": "a calculated one from the Alexandria database", "space_group": "P2_1/m", "cell": {"a": 6.854, "b": 3.286, "c": 9.5, "beta": 90.57}, "sites": [["Ti", "2e", 0.101, 0.25, 0.389], ["Ti", "2e", 0.1172, 0.25, 0.8439], ["Ti", "2e", 0.6762, 0.25, 0.3784], ["C", "2e", 0.1173, 0.25, 0.6209], ["S", "2e", 0.135, 0.25, 0.1272], ["S", "2e", 0.6214, 0.25, 0.6278], ["S", "2e", 0.6313, 0.25, 0.1308]]}}, "values": {"formation_energy_eV_per_atom": -1.44, "energy_above_hull_meV_per_atom": 50, "cohesive_energy_eV_per_atom": 5.8, "band_gap_eV": 0.0, "states_at_fermi_level_per_eV_per_atom": 0.27, "unenhanced_sommerfeld_coefficient_mJ_per_K2_per_mol_of_atoms": 0.64, "density_g_per_cm3": 3.92, "volume_Å3_per_atom": 15.25, "magnetic_order": "none", "dimensions_of_bonding": 3, "is_polar": false, "nearest_neighbours_Å": {"Ti–C": 2.12, "Ti–S": 2.36}, "neighbours": {"Ti1": "3 C (1 at 2.20 and 2 at 2.22 Å), 3 S (1 at 2.49 and 2 at 2.52 Å) and 1 Ti at 2.90 Å [TiC₃S₃ octahedron, angles 82 to 95°]", "Ti2": "1 C at 2.12 Å, 5 S (2 at 2.38, 2 at 2.39 and 1 at 2.69 Å) and 2 Ti at 3.03 Å [TiCS₅ octahedron, uneven bonds, angles 84 to 97°]", "Ti3": "2 C at 2.16 Å, 4 S (1 at 2.36, 1 at 2.39 and 2 at 2.62 Å) and 3 Ti (1 at 2.90 and 2 at 3.03 Å) [TiC₂S₄ octahedron, uneven bonds, angles 78 to 99°]", "C": "6 Ti at 2.12 to 2.22 Å", "S1": "4 Ti (2 at 2.39, 1 at 2.49 and 1 at 2.69 Å)", "S2": "5 Ti (1 at 2.39, 2 at 2.52 and 2 at 2.62 Å)", "S3": "3 Ti (1 at 2.36 and 2 at 2.38 Å)"}, "lowest_mixture_of_other_formulas": [{"formula": "Ti2S3", "space_group": "Cc", "share_of_atoms": 0.536, "formation_energy_eV_per_atom": -1.641, "structure_is_by_analogy": true}, {"formula": "Ti2CS", "space_group": "P6_3/mmc", "share_of_atoms": 0.429, "formation_energy_eV_per_atom": -1.427, "structure_is_from": "the Materials Project"}, {"formula": "C", "share_of_atoms": 0.036}], "energy_above_that_mixture_meV_per_atom": 50}, "notes_on_the_results": {"notes": ["The states at the Fermi level are averaged over about 0.1 eV. Its bands overlap so little that this average may be what gives it most of them, so they and the Sommerfeld coefficient are only rough.", "Through its 3 C and 3 S, Ti1 shares edges with 10 Ti, and corners with 6 Ti (Ti–C/S–Ti 173 to 177°). Through its 1 C and 5 S, Ti2 shares edges with 8 Ti, and corners with 2 Ti (Ti–C/S–Ti 173 to 177°). Through its 2 C and 4 S, Ti3 shares edges with 10 Ti, and corners with 4 Ti (Ti–C/S–Ti 175 to 177°).", "The formation energy is relative to ω-Ti (lower in r²SCAN than its usual form), graphite and orthorhombic S₈.", "No lower state came from starting with parallel spins.", "It has no gap, as the valence and conduction bands overlap, by at least 0.20 eV."]}, "run_times": {"relaxation_and_ground_state": ["The learned potential PET-MAD, first guess at the structure, which DFT may not use (14 atoms): 13 s on 4 vCPUs (AMD EPYC).", "r²SCAN single point, 2 runs (14 atoms): 14 s (144 k-points, light settings) and 19 s (48 k-points, spin-polarised) on 4 vCPUs.", "r²SCAN single point, 3 runs (14 atoms): from 8 s (144 k-points, spin-polarised, light settings) to 11 s (432 k-points) on 16 vCPUs (AMD EPYC), summing to 28 s.", "r²SCAN relaxation (14 atoms, 168 k-points, 6 steps): 11 s on 16 vCPUs (AMD EPYC).", "r²SCAN single point with band energies, 4 runs (14 atoms, 216 k-points): from 8 s (bands at 38 k-points) to 21 s (bands at 962 k-points) on 16 vCPUs (AMD EPYC), summing to 57 s.", "Together these used 29 vCPU-minutes."]}}